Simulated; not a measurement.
{"film": "amorphous Si₂N₂O", "guest": "Ba", "charge": "0", "method": "Plane-wave PAW DFT in our DFT code, at Γ, in fixed periodic cells with one added atom of the guest. Many starts were proposed by a learned potential, and r²SCAN found every structure here, with a cutoff of 330 eV, coarse grids and a held total spin. Energies are single points at those structures, with a free spin and the program's search for lower electronic states, in r²SCAN, r²SCAN+rVV10 and PBEsol at 570 eV, and in HSE06 and DD-PBE0 at 510 eV. (The cutoffs are smooth, and the program's warnings quote their upper ends, 10% higher.) Another method may prefer another site, spin or path than r²SCAN's. DD-PBE0 is PBE0 with 1/ε∞ of exact exchange, here 0.3. A full shell with a wide gap was tested for a magnetic state only in r²SCAN. There is no spin–orbit coupling, and no thermal or zero-point term. A cell's highest filled and lowest empty Kohn–Sham levels are given where they lie at the guest, shifted for its images, which can put them outside the gap.", "cells": "The film is modelled by 6 periodic cells, with no surface, which were chosen from 32 for a low energy, a wide gap and few dangling bonds. First the learned potential PET-MAD-S 1.6 quenched 1 from the melt at a median rate of about 60 K/ps, with springs to keep hot anions from pairing; learned NEP potentials quenched 5 from the melt at a median rate of about 4 K/ps and a chosen density, with springs against gas molecules, and the learned PET-MAD-S 1.6 annealed those. r²SCAN, in an earlier build of our DFT code, then aged each by keeping whichever of over 100 local disturbances lowered it, and r²SCAN+rVV10 relaxed it to zero stress. This record uses 3 of them.", "check_against_measurements": "This film and charge haven't been checked. In the method's main check, which it missed, singly charged ions' barriers in SiO₂ and As₂Se₃ were about a quarter too low. Six looser comparisons were from 56% too low to 31% too high, and four disputed or doubtful measurements were missed by factors of 2 to 9.", "known_errors": "Cells' barriers scatter by a median 21% of their mean. A missed chain leaves a barrier too high, and a missed site too low. Searched twice as hard from another seed, 11 barriers under 2.8 eV moved by a mean of 7% (37% at worst). Higher ones are usually too high: 11 moved by a mean of 12% (39% at worst), mostly downwards. The RPA, at r²SCAN's structures, differed from 113 full shells' barriers by a mean of 4%, and VASP's r²SCAN from 14 barriers by 1%. In cells four times as large, 9 barriers at charge +1 moved by a mean of 1.4%, and 3 other saddles weren't found again. Real films have rarer and deeper traps, and other defects, than a few small cells do.", "film_alone": {"atoms_in_a_cell": {"N": 44, "O": 22, "Si": 44}, "density_g_per_cm3": 2.84, "r²SCAN_permittivity_at_Γ_as_a_median_of_three_cells": {"static": 6.3, "optical": 3.3}, "gap_at_Γ_eV": {"r²SCAN": 3.74, "r²SCAN+rVV10": 3.68, "PBEsol": 3.19, "HSE06": 4.68, "DD-PBE0": 5.89}, "flaws_summed_over_these_cells": {"O with 3 bonds": 1, "Si with 5 bonds": 1, "N with 4 bonds": 1, "N with 2 bonds": 1}}, "definitions": "A cell's barrier is the highest top on the lowest chain of hops found that takes the guest from its lowest site to a site at least 10 Å away, and counts from the lowest site. The search, in r²SCAN, pulled the guest from the low sites in many directions, ran elastic bands between some of them, converged the saddles that mattered, and relaxed to both sides of each. The other methods were run only at the first site and r²SCAN's one or two highest tops, so they can miss their own highest. It's that atom's own barrier, with no field and no other defect. The charge is the whole cell's, and the barrier has no correction for its images. The film's strain energy is that of its atoms as they stand, with the guest taken away, over the untouched film. Its lasting change compares the last site with the first, each emptied and relaxed. Two of the film's atoms count as bonded up to 0.33 Å over their covalent radii's sum, unless both are Si, Ge, B or P and they share two or more N, O or C neighbours. A bond is listed as broken or made only if their distance also changes by over 0.5 Å, and a metal's contacts with metals, Si or Ge aren't listed.", "this_charge's_mean_energy_over_the_stablest_at_mid-gap_eV": {"r²SCAN": 0.0, "HSE06": 0.05}, "mean_barrier_eV": {"r²SCAN": 5.82, "r²SCAN+rVV10": 5.84, "PBEsol": 5.25, "HSE06": 5.6, "DD-PBE0": 5.6}, "methods_spread_percent_of_r²SCAN's": 10, "methods_agree_on_the_cells'_order": true, "rates": {"about": "log₁₀ of the rate a second of such a move, from each method's mean barrier, with an assumed prefactor of 10¹³ a second, no field, and the film and the charge unchanged. An error of 0.2 eV is 1.5 powers of ten at 400 °C.", "100 °C": {"r²SCAN": -65.6, "r²SCAN+rVV10": -65.9, "PBEsol": -57.9, "HSE06": -62.6, "DD-PBE0": -62.6, "r²SCAN's_slowest_and_fastest_cells": [-74.4, -56.2]}, "400 °C": {"r²SCAN": -30.6, "r²SCAN+rVV10": -30.7, "PBEsol": -26.3, "HSE06": -28.9, "DD-PBE0": -28.9, "r²SCAN's_slowest_and_fastest_cells": [-35.4, -25.4]}}, "by_cell": {"cell 1": {"search": "10 paths that a learned potential proposed, 458 pulls (89 of them drawing together atoms of the film that had lost a bond) and 12 bands met 103 sites and 56 converged saddles, in 15,548 force calls, of which the last 7,260 gained little or nothing.", "barrier_eV": {"r²SCAN": 5.12, "r²SCAN+rVV10": 5.11, "PBEsol": 4.42, "HSE06": 4.87, "DD-PBE0": 4.91}, "r²SCAN": {"lowest_site": {"film's_bonds_changed": {"broken": {"Si–N": 1}, "made": {"Si–Si": 1}}, "neighbours_Å": "O 2.62, O 2.63, O 2.65, O 3.06, N 3.18, O 3.19, N 3.24, N 3.37, N 3.42, N 3.45", "guest's_Bader_charge_e": 1.66, "cell's_moment_μB": 0, "film's_strain_energy_eV": 6.15, "atoms_within_3.6_Å_of_the_guest_xyz": "O -1.50 -1.86 1.06; O -1.80 1.89 0.33; O 0.02 -1.49 -2.19; O 2.44 1.00 1.54; N 0.88 -2.06 2.26; O 0.09 2.09 2.40; N 2.96 0.75 -1.07; Si 2.76 1.87 0.23; N 2.99 -1.45 0.56; Si -1.19 2.74 1.62; N 1.24 -3.15 -0.46; N 1.59 3.04 -0.33; Si 1.34 -2.48 -2.00; Si 1.93 -2.72 1.07; O -0.65 2.98 -1.81; Si -0.77 -2.47 2.43; N -2.72 -1.91 -1.35"}, "highest_top": {"distance_from_the_lowest_site_Å": 8.6, "film's_bonds_changed_since_then": {"broken": {"Si–O": 1, "Si–Si": 1}, "made": {"Si–N": 1, "Si–O": 1}}, "neighbours_Å": "O 2.28, O 2.36, N 2.69, N 2.80, N 2.83, N 2.84, O 2.90, O 2.91, N 3.18", "guest's_Bader_charge_e": 1.51, "cell's_moment_μB": 0, "film's_strain_energy_eV": 9.15, "atoms_within_3.6_Å_of_the_guest_xyz": "O 1.48 -0.24 -1.71; O -1.92 1.36 0.16; N -1.85 -1.36 1.39; Si -2.30 0.37 1.51; N 0.57 -1.03 2.54; N 2.59 -0.95 0.61; N 1.66 1.28 1.92; O -0.55 1.24 -2.57; O -1.15 0.97 2.50; Si 0.44 0.63 2.95; Si 1.67 -2.04 1.61; Si 2.65 -1.23 -1.09; Si 0.74 0.36 -3.01; N 0.65 -3.05 0.65; Si -0.99 -1.71 2.83; N -0.74 -2.80 -1.96"}, "hops": [{"top_eV": 5.03, "neighbours_at_the_top_Å": "O 2.26, O 2.36, N 2.66, N 2.77, N 2.90, O 2.90, N 2.92, O 2.93, N 3.08, N 3.42", "next_site_eV": 2.38, "neighbours_there_Å": "O 2.55, O 2.56, N 2.65, N 2.70, O 2.75, O 2.92, N 2.96, N 3.15, N 3.20, O 3.21, O 3.22, N 3.35", "guest_moves_Å": 8.7, "film's_largest_move_Å": 0.3, "lesser_sites_passed": 4}, {"top_eV": 3.47, "neighbours_at_the_top_Å": "O 2.55, O 2.58, O 2.67, N 2.67, N 2.74, O 2.94, N 3.05, N 3.10, O 3.11, N 3.14", "next_site_eV": 2.17, "neighbours_there_Å": "O 2.58, O 2.64, N 2.71, N 2.73, O 2.73, N 2.74, O 3.04, O 3.06, N 3.14, N 3.17", "guest_moves_Å": 0.2, "film's_largest_move_Å": 1.1}, {"top_eV": 4.33, "neighbours_at_the_top_Å": "O 2.57, O 2.61, O 2.66, N 2.69, N 2.75, O 2.92, N 2.98, N 3.02, O 3.09, N 3.17, N 3.18", "next_site_eV": 2.32, "neighbours_there_Å": "O 2.57, O 2.60, N 2.68, O 2.72, N 2.79, O 2.90, N 2.94, N 2.95, O 3.16, N 3.21, N 3.22", "guest_moves_Å": 0.2, "film's_largest_move_Å": 1.8}, {"top_eV": 5.12, "neighbours_at_the_top_Å": "O 2.28, O 2.36, N 2.69, N 2.80, N 2.83, N 2.84, O 2.90, O 2.91, N 3.18", "next_site_eV": 2.79, "neighbours_there_Å": "N 2.57, O 2.62, N 2.65, O 2.65, O 2.73, O 2.83, N 2.84, N 3.02, N 3.22, N 3.24", "guest_moves_Å": 5.3, "film's_largest_move_Å": 0.3, "lesser_sites_passed": 1}, {"top_eV": 4.81, "neighbours_at_the_top_Å": "N 2.40, O 2.52, N 2.77, O 2.78, O 2.89, N 2.95, O 2.97, N 3.07, N 3.22", "next_site_eV": 2.26, "neighbours_there_Å": "N 2.39, O 2.48, O 2.79, N 2.88, N 2.90, O 2.93, O 2.93, N 3.05, Si 3.08, N 3.23", "guest_moves_Å": 0.3, "film's_largest_move_Å": 1.7}, {"top_eV": 4.48, "neighbours_at_the_top_Å": "N 2.41, O 2.52, N 2.55, N 2.58, O 2.68, N 2.83, O 3.04, N 3.39", "next_site_eV": 1.08, "neighbours_there_Å": "O 2.55, O 2.58, O 2.69, O 3.21, O 3.26, N 3.27", "guest_moves_Å": 6.1, "film's_largest_move_Å": 0.2, "lesser_sites_passed": 1}], "film's_bonds_changed_at_the_end": {"broken": {"Si–N": 1, "Si–Si": 1}, "made": {"Si–N": 1}}, "lasting_change_in_the_film_eV": 0.0}}, "cell 2": {"search": "3 paths that a learned potential proposed, 558 pulls (153 of them drawing together atoms of the film that had lost a bond) and 12 bands met 122 sites and 39 converged saddles, in 18,114 force calls, of which the last 7,909 gained little or nothing.", "barrier_eV": {"r²SCAN": 5.87, "r²SCAN+rVV10": 5.91, "PBEsol": 5.4, "HSE06": 5.63, "DD-PBE0": 5.59}, "r²SCAN": {"lowest_site": {"film's_bonds_changed": {"broken": {"Si–N": 1, "Si–O": 3}, "made": {"Si–N": 1, "Si–O": 1, "Si–Si": 1}}, "neighbours_Å": "O 2.33, N 2.83, N 2.84, N 2.87, O 2.92, O 3.04, N 3.19, O 3.25, N 3.25", "cell's_moment_μB": 0, "film's_strain_energy_eV": 5.49, "atoms_within_3.6_Å_of_the_guest_xyz": "O -0.26 -1.64 1.64; N 1.91 -1.95 -0.75; N -1.46 2.42 -0.27; N 2.23 0.85 -1.58; O 1.86 2.14 0.68; O 0.28 0.19 -3.02; N -2.99 -0.01 -1.13; O 2.46 -0.98 1.89; N -0.03 2.24 2.36; Si 2.68 -0.87 -1.77; Si -2.97 1.66 -0.75; Si -1.20 3.00 1.35; Si 2.88 -2.00 0.67"}, "highest_top": {"distance_from_the_lowest_site_Å": 6.5, "film's_bonds_changed_since_then": {"broken": {"Si–N": 2, "Si–O": 1, "Si–Si": 1}, "made": {"Si–N": 1, "Si–O": 3}}, "neighbours_Å": "O 2.39, O 2.59, N 2.61, O 2.64, N 2.76, Si 2.87, O 2.98, N 3.30", "guest's_Bader_charge_e": 1.38, "cell's_moment_μB": 0, "highest_filled_level": {"over_the_film's_valence_edge_eV": 1.71, "share_on_the_guest": 0.1}, "film's_strain_energy_eV": 5.21, "atoms_within_3.6_Å_of_the_guest_xyz": "O -0.76 1.25 1.89; O -0.02 -1.85 -1.81; N -0.44 1.03 -2.36; O -0.14 -1.30 2.29; N 2.27 -1.43 0.68; Si 2.76 0.13 -0.79; Si -0.79 -0.68 -2.74; O 1.19 2.68 0.55; Si 1.16 -2.20 1.66; Si -0.92 -0.02 2.96; N -2.32 -0.47 -2.04; Si -2.14 1.26 -1.98; Si 0.02 2.71 1.67; Si -0.59 -3.07 -0.90; N -2.79 1.71 -0.44; N 0.20 -3.26 0.63; N -2.28 -2.74 -0.52"}, "hops": [{"top_eV": 4.1, "top_is": "the highest point of a pull or a band, as no saddle converged", "neighbours_at_the_top_Å": "O 2.60, N 2.67, O 2.67, N 2.69, O 2.85, N 3.19, N 3.20, N 3.40", "next_site_eV": 1.79, "neighbours_there_Å": "O 2.38, O 2.56, O 2.68, N 2.71, N 2.94, N 3.10, N 3.23", "guest_moves_Å": 0.4, "film's_largest_move_Å": 1.6, "lesser_sites_passed": 3}, {"top_eV": 2.83, "neighbours_at_the_top_Å": "O 2.55, O 2.59, O 2.67, N 2.69, N 2.73, N 3.19, O 3.21, N 3.22", "next_site_eV": 2.1, "neighbours_there_Å": "O 2.43, O 2.56, N 2.70, O 2.73, N 2.94, N 3.24, N 3.41", "guest_moves_Å": 0.1, "film's_largest_move_Å": 1.8, "lesser_sites_passed": 1}, {"top_eV": 3.51, "neighbours_at_the_top_Å": "O 2.54, O 2.62, N 2.65, N 2.70, O 2.75, N 3.14, N 3.25", "next_site_eV": 2.34, "neighbours_there_Å": "O 2.59, O 2.65, N 2.70, O 2.72, N 2.77, O 3.17, N 3.21, Si 3.34", "guest_moves_Å": 0.3, "film's_largest_move_Å": 1.7, "lesser_sites_passed": 1}, {"top_eV": 5.87, "neighbours_at_the_top_Å": "O 2.39, O 2.59, N 2.61, O 2.64, N 2.76, Si 2.87, O 2.98, N 3.30", "next_site_eV": 3.61, "neighbours_there_Å": "N 2.42, O 2.64, O 2.77, N 2.79, O 2.79, N 2.82, N 3.14, N 3.41", "guest_moves_Å": 6.6, "film's_largest_move_Å": 1.7, "lesser_sites_passed": 4}, {"top_eV": 5.01, "neighbours_at_the_top_Å": "O 2.42, N 2.53, N 2.56, N 2.65, Si 2.89, N 3.08, N 3.24", "next_site_eV": 0.87, "neighbours_there_Å": "O 2.70, O 2.78, O 2.79, N 2.97, N 3.05, N 3.05, N 3.11, O 3.26, N 3.33, O 3.36, N 3.42", "guest_moves_Å": 3.9, "film's_largest_move_Å": 2.0}, {"top_eV": 4.62, "neighbours_at_the_top_Å": "O 2.40, N 2.59, O 2.59, N 2.69, N 2.82, N 3.33", "next_site_eV": 2.04, "neighbours_there_Å": "O 2.53, O 2.67, O 2.72, N 2.79, N 2.82, O 2.86, N 3.12, N 3.18, N 3.19, N 3.30", "guest_moves_Å": 5.0, "film's_largest_move_Å": 0.2}], "film's_bonds_changed_at_the_end": {"broken": {"Si–N": 3, "Si–O": 1, "Si–Si": 1}, "made": {"Si–N": 2, "Si–O": 3}}, "lasting_change_in_the_film_eV": -3.04}}, "cell 3": {"search": "6 paths that a learned potential proposed, 292 pulls (98 of them drawing together atoms of the film that had lost a bond) and 9 bands met 100 sites and 40 converged saddles, in 12,424 force calls, of which the last 7,294 gained little or nothing.", "barrier_eV": {"r²SCAN": 6.47, "r²SCAN+rVV10": 6.49, "PBEsol": 5.92, "HSE06": 6.29, "DD-PBE0": 6.31}, "r²SCAN": {"lowest_site": {"film's_bonds_changed": {"broken": {"Si–N": 1, "Si–O": 3}, "made": {"Si–O": 3, "Si–Si": 1}}, "neighbours_Å": "O 2.73, N 2.76, N 2.85, O 2.92, N 3.07, N 3.09, O 3.19, N 3.27, N 3.38", "cell's_moment_μB": 0, "film's_strain_energy_eV": 5.71, "atoms_within_3.6_Å_of_the_guest_xyz": "O 2.46 -1.16 0.22; N -0.88 2.61 0.03; N -1.38 -2.49 0.24; O 1.48 -1.69 -1.86; N -0.43 -1.16 2.81; N 2.51 0.93 -1.54; O -1.00 -1.82 -2.42; N 1.95 0.34 2.60; Si 2.03 -0.35 -2.62; N -1.81 1.46 2.44; Si -1.46 -2.30 2.01; Si -2.04 -2.40 -1.32; Si -0.94 2.77 1.84; Si 3.04 -0.59 1.66; Si 2.48 -2.43 -0.77"}, "highest_top": {"distance_from_the_lowest_site_Å": 8.9, "film's_bonds_changed_since_then": {"broken": {"Si–N": 1, "Si–O": 2, "Si–Si": 1}, "made": {"Si–O": 2, "Si–Si": 1}}, "neighbours_Å": "O 2.28, N 2.40, N 2.48, O 2.49, O 2.86, N 3.01, O 3.22", "guest's_Bader_charge_e": 1.47, "cell's_moment_μB": 0, "film's_strain_energy_eV": 9.69, "atoms_within_3.6_Å_of_the_guest_xyz": "O 1.72 0.23 -1.48; N -0.37 0.14 2.37; N -1.98 0.84 -1.23; O 1.78 -1.12 1.32; O -0.33 2.83 -0.21; Si 1.45 -1.08 -2.31; Si 1.11 -0.45 2.70; N -0.26 -1.03 -2.82; Si -1.20 0.41 -2.81; Si 1.75 -2.53 0.45; Si -3.13 -0.17 -0.18; Si -1.88 2.48 -0.67; O 0.26 -3.12 0.76; N 1.82 -2.42 -1.24; Si -1.89 0.50 2.79; O -2.96 -1.78 -0.37; N -3.11 -0.10 1.60"}, "hops": [{"top_eV": 6.04, "neighbours_at_the_top_Å": "N 2.32, O 2.40, N 2.57, N 2.66, N 2.66, O 2.67, Si 2.87, N 3.06", "next_site_eV": 2.32, "neighbours_there_Å": "O 2.42, O 2.52, O 2.59, N 2.63, N 2.80, N 2.92, O 3.04, N 3.08, O 3.08, O 3.14, N 3.14", "guest_moves_Å": 7.5, "film's_largest_move_Å": 0.4}, {"top_eV": 4.74, "neighbours_at_the_top_Å": "O 2.41, O 2.46, N 2.64, N 2.66, N 2.73, O 2.76, O 2.81, O 2.88", "next_site_eV": 4.04, "neighbours_there_Å": "O 2.41, O 2.47, N 2.67, N 2.68, O 2.70, N 2.71, O 2.75, O 2.90", "guest_moves_Å": 1.8, "film's_largest_move_Å": 1.2}, {"top_eV": 4.42, "neighbours_at_the_top_Å": "O 2.41, O 2.55, N 2.58, O 2.60, O 2.69, N 2.71, N 2.80, N 3.16, O 3.16, O 3.25", "next_site_eV": 4.11, "neighbours_there_Å": "O 2.50, N 2.54, O 2.59, O 2.65, O 2.66, O 2.66, N 2.77, N 2.83, N 2.83, O 3.35", "guest_moves_Å": 1.8, "film's_largest_move_Å": 0.4}, {"top_eV": 6.47, "neighbours_at_the_top_Å": "O 2.28, N 2.40, N 2.48, O 2.49, O 2.86, N 3.01, O 3.22", "next_site_eV": 3.6, "neighbours_there_Å": "O 2.29, O 2.50, O 2.55, N 2.66, O 2.66, N 2.75, N 2.97, O 3.28, N 3.41", "guest_moves_Å": 3.5, "film's_largest_move_Å": 1.4}], "film's_bonds_changed_at_the_end": {"broken": {"Si–N": 1, "Si–O": 2, "Si–Si": 1}, "made": {"Si–O": 2, "Si–Si": 1}}, "lasting_change_in_the_film_eV": 0.0}}}, "doubts": ["Some of these results are doubtful; see the notes after them."], "notes_on_the_results": {"doubts": ["At the lowest site in cell 2, the guest binds to or undoes a flaw of the cell's own (O with 3 bonds, Si with 5 bonds), which may hold some of the charge, and may be rarer in a real film.", "In the single step over the highest top in cell 2, one of the film's atoms moves 1.3 Å, and the guest only 0.4 Å. That may be what frees the guest, or a lower chain may avoid it.", "At the lowest site in cell 3, the guest binds to or undoes a flaw of the cell's own (N with 4 bonds), which may hold some of the charge, and may be rarer in a real film."]}, "run_times": ["further relaxations at one charge, in r²SCAN at the searches' cutoff, in our DFT code, 3 runs (111 atoms): 725 to 1,624 s each on 8 vCPUs (AMD EPYC, Intel Xeon).", "a stretch of the search for hops, in r²SCAN at the searches' cutoff, in our DFT code, 10 runs (111 atoms): 167 to 7,905 s each on 16 vCPUs (AMD EPYC, AMD EPYC 9755, Intel Xeon).", "searches for saddles and their ends with a learned potential, and not DFT, 6 runs (111 atoms): 79 to 197 s each on one shared H100.", "saddles from proposed paths, in r²SCAN at the searches' cutoff, in our DFT code, 3 runs (111 atoms): 1,954 to 5,355 s each on 8 vCPUs (AMD EPYC, Intel Xeon).", "single points in r²SCAN, with the search for lower states, in our DFT code, 11 runs (110 to 111 atoms): 82 to 1,915 s each on 8 vCPUs (AMD EPYC, AMD EPYC 9755, Intel Xeon).", "single points in r²SCAN, then r²SCAN+rVV10, then PBEsol, with the search for lower states, in our DFT code, 7 runs (111 atoms): 84 to 196 s each on 8 vCPUs (AMD EPYC, AMD EPYC 9755, Intel Xeon).", "single points in HSE06, then DD-PBE0, with the search for lower states, in our DFT code, 7 runs (111 atoms): 14 to 20 s each on one H100.", "relaxations of the film with the guest taken out, in r²SCAN at the searches' cutoff, in our DFT code, 3 runs (110 atoms): 182 to 764 s each on 4 vCPUs (AMD EPYC 9755, Intel Xeon).", "bands that could complete a lower chain, in r²SCAN at the searches' cutoff, in our DFT code (111 atoms): 68 s on one H100."]}